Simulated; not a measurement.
{"formula": "Cr5Ga", "space_group": "Cmmm", "property": "Bader charges", "method": {"name": "r²SCAN, with Bader's analysis of the density", "program": "our DFT code", "known_error": "In our tests on over 100 crystals, our DFT code's and VASP's mean charges of an element differed by 0.01 e in the median, and by about 0.3 e at most, in perchlorates, where our DFT code's match a calculation with all the electrons."}, "notes": ["A Bader charge is not an oxidation state: in a salt it's usually smaller, and in an alloy it also counts how the atoms share the space.", "Our own script averages the atoms' charges, and gives any maximum of the density on a bond between two like atoms of a non-metal or metalloid to those atoms.", "The remaining notes are on the crystal's structure and ground state.", "r²SCAN puts the magnetic metals Cr, Fe and Co too low in energy beside many of their compounds, so one that has been made can seem unstable, most of all where that element is among its competing phases.", "r²SCAN can choose the wrong magnetic order, or give one to a crystal that really has none."], "caution": "The crystal's structure or ground state is in some doubt; see the notes after the results.", "structure": {"cell": {"a": 4.211, "b": 8.909, "c": 4.22}, "sites": [["Cr", "2a", 0, 0, 0], ["Cr", "4i", 0, 0.3292, 0], ["Cr", "4j", 0, 0.1739, 0.5], ["Ga", "2c", 0.5, 0, 0.5]], "relaxed_in": "r²SCAN", "starting_structure": "a calculated one from the Alexandria database"}, "values": {"mean_charges_e": {"Cr": 0.11, "Ga": -0.56}, "mean_basin_volumes_Å3": {"Cr": 12.8, "Ga": 15.4}}, "ground_state": {"method": "r²SCAN", "program": "our DFT code", "energy_above_hull_meV_per_atom": 5, "magnetic_order": "antiferromagnetic"}, "notes_on_the_results": {"notes": ["The remaining notes are on the crystal's structure and ground state.", "Calculated moments can open a gap as narrow as this crystal's in one that is really a metal, as r²SCAN's do in TaSe₂, though a real gap may also be wider."]}, "run_times": {"this_property": ["Our DFT code, r²SCAN single point with Bader charges (12 atoms, 252 k-points, spin-polarised): 96 s on 4 vCPUs (Intel Xeon)."]}}